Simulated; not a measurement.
{"material": "amorphous Hf₂P₂O₉ on 4H-SiC", "family": "amorphous insulators on GaN and silicon carbide", "design": {"channel": "4H-SiC", "host": "P", "guest": "Hf", "share": 0.5, "nitrogen": 0}, "what": "one periodic stack of amorphous Hf₂P₂O₉ and 4H-SiC(0001), with two interfaces", "formula": "Hf16C120H24O84P16Si120", "method": "Quenched from the melt with the learned potential PET-MAD, and partly relaxed in r²SCAN with the channel's inner planes held. The barriers use this stack's line-up, HSE06 edges for the channel, and dielectric-dependent PBE0 edges for the vibrating glass. The channel is two mirrored halves, whose backs are capped with hydrogen and face each other across a gap.", "check_against_measurements": {"summary": "Barriers for holes were compared with 18 photoemission values from three groups, mostly of simple oxides on GaN. A change of insulator within one group's values was 0.63 eV off, against 1.03 eV for predicting no change, but among the metal oxides alone it was hardly better than predicting no change. Barriers for electrons failed the same check (1.6 eV off, no better than no change), and oxynitrides, the interface's own dipole and the other properties are unchecked.", "properties": {"barrier for holes": {"bar": "missed, with an error in a change of 0.63 eV, where 0.5 was allowed and predicting no change gives 1.03", "least_change_taken_as_resolved": "0.65 eV"}}, "failed": {"barrier for electrons": "an error in a change of 1.63 eV, against a bar of 0.50 and 1.60 for predicting no change"}}, "known_limit": "Against 12 measured cases on GaN and SiC, ten of this method's conduction edges were within about 0.8 eV, as often high as low. MgO's was about 3 eV too low, and that of an oxide of Al and Ti 1.5 eV too high. So a change in the barrier for electrons between insulators was no better than predicting none.", "caveats": ["By our own rule, a cell is partly crystallised if its cations' strongest Bragg peak is over half a perfect crystal's. Glassy ones have 0.15 to 0.4 of it, and some lie between.", "The hybrid's gaps of these glasses can miss those of real films by about 2 eV either way. Silica's is 9.9 eV against a measured 8.9 (Afanas'ev and Stesmans, 2000), and MgO's barriers on GaN are 2.3 eV for holes and 0.1 for electrons, against a measured 1.2 and 2.8 (Supardan and colleagues, 2019)."], "against_photoemission": "This very pair wasn't compared. In the check's Al₂Hf₂O₇ on 4H-SiC, the insulator's conduction edge over the channel's valence edge is 0.24 eV below one group's measured value, and the barrier for holes is 1.01 eV above one group's measured value. In the check's HfO₂ on 4H-SiC, the insulator's conduction edge over the channel's valence edge is 0.23 eV above one group's measured value, and the barrier for holes is 0.57 eV above one group's measured value. This design may miss by another amount.", "quench_ps": 13.8, "partly_crystallised": false, "strongest_bragg_peak_of_the_cations": 0.255, "barriers_ev": {"electrons": 3.871, "holes": 1.312}, "r2scan_gap_at_one_k_point_ev": 2.222, "largest_force_left_ev_angstrom": 0.178, "structure_from_learned_potential": {"lattice_angstrom": [[9.228, 5.328, 0.0], [-9.228, 5.328, 0.0], [0.0, 0.0, 46.894]], "sites_fractional": [["Si", 0.9939, 0.4968, 0.5822], ["Si", 0.1605, 0.8313, 0.5855], ["Si", 0.0015, 0.0086, 0.5826], ["Si", 0.1722, 0.3428, 0.5841], ["Si", 0.3338, 0.665, 0.5849], ["Si", 0.335, 0.1652, 0.5841], ["Si", 0.5007, 0.497, 0.5844], ["Si", 0.6658, 0.8388, 0.587], ["Si", 0.5035, 0.0024, 0.5864], ["Si", 0.667, 0.3346, 0.5818], ["Si", 0.8354, 0.6749, 0.584], ["Si", 0.8324, 0.1683, 0.5799], ["C", 0.1642, 0.6651, 0.5725], ["C", 0.332, 0.9955, 0.5726], ["C", 0.1703, 0.1737, 0.5711], ["C", 0.3366, 0.5033, 0.5704], ["C", 0.4984, 0.8338, 0.5723], ["C", 0.5007, 0.3317, 0.57], ["C", 0.6664, 0.6706, 0.5727], ["C", 0.8315, 0.0006, 0.5703], ["C", 0.6649, 0.1673, 0.5693], ["C", 0.8327, 0.5054, 0.5702], ["C", 0.0013, 0.8396, 0.5707], ["C", 0.0025, 0.3353, 0.5699], ["Si", 0.1667, 0.6668, 0.531], ["Si", 0.3331, 0.9986, 0.5314], ["Si", 0.1676, 0.1684, 0.5306], ["Si", 0.3341, 0.5007, 0.5305], ["Si", 0.4996, 0.8332, 0.5315], ["Si", 0.5, 0.3329, 0.5302], ["Si", 0.6664, 0.6677, 0.5314], ["Si", 0.8324, 0.9992, 0.5302], ["Si", 0.6652, 0.166, 0.5298], ["Si", 0.833, 0.5013, 0.5301], ["Si", 0.0005, 0.8346, 0.5304], ["Si", 0.0011, 0.3339, 0.5298], ["C", 0.1667, 0.5, 0.5174], ["C", 0.3333, 0.8333, 0.5174], ["C", 0.1667, 1.0, 0.5174], ["C", 0.3333, 0.3333, 0.5174], ["C", 0.5, 0.6667, 0.5174], ["C", 0.5, 0.1667, 0.5174], ["C", 0.6667, 0.5, 0.5174], ["C", 0.8333, 0.8333, 0.5174], ["C", 0.6667, 1.0, 0.5174], ["C", 0.8333, 0.3333, 0.5174], ["C", 0.0, 0.6667, 0.5174], ["C", 0.0, 0.1667, 0.5174], ["Si", 0.1667, 0.5, 0.477], ["Si", 0.3333, 0.8333, 0.477], ["Si", 0.1667, 1.0, 0.477], ["Si", 0.3333, 0.3333, 0.477], ["Si", 0.5, 0.6667, 0.477], ["Si", 0.5, 0.1667, 0.477], ["Si", 0.6667, 0.5, 0.477], ["Si", 0.8333, 0.8333, 0.477], ["Si", 0.6667, 1.0, 0.477], ["Si", 0.8333, 0.3333, 0.477], ["Si", 0.0, 0.6667, 0.477], ["Si", 0.0, 0.1667, 0.477], ["C", 0.1667, 0.6667, 0.4636], ["C", 0.3333, 0.0, 0.4636], ["C", 0.1667, 0.1667, 0.4636], ["C", 0.3333, 0.5, 0.4636], ["C", 0.5, 0.8333, 0.4636], ["C", 0.5, 0.3333, 0.4636], ["C", 0.6667, 0.6667, 0.4636], ["C", 0.8333, 0.0, 0.4636], ["C", 0.6667, 0.1667, 0.4636], ["C", 0.8333, 0.5, 0.4636], ["C", 0.0, 0.8333, 0.4636], ["C", 0.0, 0.3333, 0.4636], ["Si", 0.1667, 0.6667, 0.4233], ["Si", 0.3333, 0.0, 0.4233], ["Si", 0.1667, 0.1667, 0.4233], ["Si", 0.3333, 0.5, 0.4233], ["Si", 0.5, 0.8333, 0.4233], ["Si", 0.5, 0.3333, 0.4233], ["Si", 0.6667, 0.6667, 0.4233], ["Si", 0.8333, 0.0, 0.4233], ["Si", 0.6667, 0.1667, 0.4233], ["Si", 0.8333, 0.5, 0.4233], ["Si", 0.0, 0.8333, 0.4233], ["Si", 0.0, 0.3333, 0.4233], ["C", 1.0, 0.5, 0.41], ["C", 0.1667, 0.8333, 0.41], ["C", 0.0, 0.0, 0.41], ["C", 0.1667, 0.3333, 0.41], ["C", 0.3333, 0.6667, 0.41], ["C", 0.3333, 0.1667, 0.41], ["C", 0.5, 0.5, 0.41], ["C", 0.6667, 0.8333, 0.41], ["C", 0.5, 1.0, 0.41], ["C", 0.6667, 0.3333, 0.41], ["C", 0.8333, 0.6667, 0.41], ["C", 0.8333, 0.1667, 0.41], ["Si", 1.0, 0.5, 0.3696], ["Si", 0.1667, 0.8333, 0.3696], ["Si", 0.0, 0.0, 0.3696], ["Si", 0.1667, 0.3333, 0.3696], ["Si", 0.3333, 0.6667, 0.3696], ["Si", 0.3333, 0.1667, 0.3696], ["Si", 0.5, 0.5, 0.3696], ["Si", 0.6667, 0.8333, 0.3696], ["Si", 0.5, 1.0, 0.3696], ["Si", 0.6667, 0.3333, 0.3696], ["Si", 0.8333, 0.6667, 0.3696], ["Si", 0.8333, 0.1667, 0.3696], ["C", 0.1667, 0.6667, 0.3562], ["C", 0.3333, 0.0, 0.3562], ["C", 0.1667, 0.1667, 0.3562], ["C", 0.3333, 0.5, 0.3562], ["C", 0.5, 0.8333, 0.3562], ["C", 0.5, 0.3333, 0.3562], ["C", 0.6667, 0.6667, 0.3562], ["C", 0.8333, 0.0, 0.3562], ["C", 0.6667, 0.1667, 0.3562], ["C", 0.8333, 0.5, 0.3562], ["C", 0.0, 0.8333, 0.3562], ["C", 0.0, 0.3333, 0.3562], ["H", 0.1667, 0.6667, 0.3334], ["H", 0.3333, 0.0, 0.3334], ["H", 0.1667, 0.1667, 0.3334], ["H", 0.3333, 0.5, 0.3334], ["H", 0.5, 0.8333, 0.3334], ["H", 0.5, 0.3333, 0.3334], ["H", 0.6667, 0.6667, 0.3334], ["H", 0.8333, 0.0, 0.3334], ["H", 0.6667, 0.1667, 0.3334], ["H", 0.8333, 0.5, 0.3334], ["H", 0.0, 0.8333, 0.3334], ["H", 0.0, 0.3333, 0.3334], ["Si", 0.9942, 0.4976, 0.9997], ["Si", 0.1637, 0.8338, 0.0006], ["Si", 0.9953, 0.9978, 0.9977], ["Si", 0.173, 0.3422, 0.9998], ["Si", 0.3299, 0.6735, 0.0011], ["Si", 0.3338, 0.167, 0.0022], ["Si", 0.4991, 0.5019, 0.0007], ["Si", 0.6701, 0.8425, 0.9976], ["Si", 0.5008, 0.0049, 0.0019], ["Si", 0.6647, 0.3337, 0.0014], ["Si", 0.8327, 0.6697, 0.999], ["Si", 0.839, 0.1702, 0.0009], ["C", 0.1617, 0.6666, 0.0137], ["C", 0.3321, 0.0002, 0.0144], ["C", 0.1655, 0.1687, 0.0111], ["C", 0.3355, 0.5069, 0.0134], ["C", 0.5007, 0.8375, 0.0126], ["C", 0.4991, 0.3355, 0.0143], ["C", 0.6652, 0.6704, 0.0117], ["C", 0.8352, 0.0021, 0.0136], ["C", 0.6694, 0.1698, 0.0139], ["C", 0.8295, 0.5011, 0.0131], ["C", 0.9987, 0.836, 0.0134], ["C", 0.0052, 0.3372, 0.0136], ["Si", 0.1653, 0.6664, 0.0539], ["Si", 0.3328, 0.9996, 0.0544], ["Si", 0.1654, 0.1665, 0.0532], ["Si", 0.3336, 0.5014, 0.054], ["Si", 0.5007, 0.8342, 0.0536], ["Si", 0.5003, 0.3341, 0.0544], ["Si", 0.6667, 0.6678, 0.053], ["Si", 0.8339, 0.9998, 0.0535], ["Si", 0.6674, 0.1672, 0.0542], ["Si", 0.8327, 0.5004, 0.0536], ["Si", 0.9994, 0.8339, 0.0535], ["Si", 0.0014, 0.3341, 0.0538], ["C", 0.1667, 0.5, 0.067], ["C", 0.3333, 0.8333, 0.067], ["C", 0.1667, 1.0, 0.067], ["C", 0.3333, 0.3333, 0.067], ["C", 0.5, 0.6667, 0.067], ["C", 0.5, 0.1667, 0.067], ["C", 0.6667, 0.5, 0.067], ["C", 0.8333, 0.8333, 0.067], ["C", 0.6667, 1.0, 0.067], ["C", 0.8333, 0.3333, 0.067], ["C", 0.0, 0.6667, 0.067], ["C", 0.0, 0.1667, 0.067], ["Si", 0.1667, 0.5, 0.1074], ["Si", 0.3333, 0.8333, 0.1074], ["Si", 0.1667, 1.0, 0.1074], ["Si", 0.3333, 0.3333, 0.1074], ["Si", 0.5, 0.6667, 0.1074], ["Si", 0.5, 0.1667, 0.1074], ["Si", 0.6667, 0.5, 0.1074], ["Si", 0.8333, 0.8333, 0.1074], ["Si", 0.6667, 1.0, 0.1074], ["Si", 0.8333, 0.3333, 0.1074], ["Si", 0.0, 0.6667, 0.1074], ["Si", 0.0, 0.1667, 0.1074], ["C", 0.1667, 0.6667, 0.1208], ["C", 0.3333, 0.0, 0.1208], ["C", 0.1667, 0.1667, 0.1208], ["C", 0.3333, 0.5, 0.1208], ["C", 0.5, 0.8333, 0.1208], ["C", 0.5, 0.3333, 0.1208], ["C", 0.6667, 0.6667, 0.1208], ["C", 0.8333, 0.0, 0.1208], ["C", 0.6667, 0.1667, 0.1208], ["C", 0.8333, 0.5, 0.1208], ["C", 0.0, 0.8333, 0.1208], ["C", 0.0, 0.3333, 0.1208], ["Si", 0.1667, 0.6667, 0.1611], ["Si", 0.3333, 0.0, 0.1611], ["Si", 0.1667, 0.1667, 0.1611], ["Si", 0.3333, 0.5, 0.1611], ["Si", 0.5, 0.8333, 0.1611], ["Si", 0.5, 0.3333, 0.1611], ["Si", 0.6667, 0.6667, 0.1611], ["Si", 0.8333, 0.0, 0.1611], ["Si", 0.6667, 0.1667, 0.1611], ["Si", 0.8333, 0.5, 0.1611], ["Si", 0.0, 0.8333, 0.1611], ["Si", 0.0, 0.3333, 0.1611], ["C", 1.0, 0.5, 0.1744], ["C", 0.1667, 0.8333, 0.1744], ["C", 0.0, 0.0, 0.1744], ["C", 0.1667, 0.3333, 0.1744], ["C", 0.3333, 0.6667, 0.1744], ["C", 0.3333, 0.1667, 0.1744], ["C", 0.5, 0.5, 0.1744], ["C", 0.6667, 0.8333, 0.1744], ["C", 0.5, 1.0, 0.1744], ["C", 0.6667, 0.3333, 0.1744], ["C", 0.8333, 0.6667, 0.1744], ["C", 0.8333, 0.1667, 0.1744], ["Si", 1.0, 0.5, 0.2148], ["Si", 0.1667, 0.8333, 0.2148], ["Si", 0.0, 0.0, 0.2148], ["Si", 0.1667, 0.3333, 0.2148], ["Si", 0.3333, 0.6667, 0.2148], ["Si", 0.3333, 0.1667, 0.2148], ["Si", 0.5, 0.5, 0.2148], ["Si", 0.6667, 0.8333, 0.2148], ["Si", 0.5, 1.0, 0.2148], ["Si", 0.6667, 0.3333, 0.2148], ["Si", 0.8333, 0.6667, 0.2148], ["Si", 0.8333, 0.1667, 0.2148], ["C", 0.1667, 0.6667, 0.2282], ["C", 0.3333, 0.0, 0.2282], ["C", 0.1667, 0.1667, 0.2282], ["C", 0.3333, 0.5, 0.2282], ["C", 0.5, 0.8333, 0.2282], ["C", 0.5, 0.3333, 0.2282], ["C", 0.6667, 0.6667, 0.2282], ["C", 0.8333, 0.0, 0.2282], ["C", 0.6667, 0.1667, 0.2282], ["C", 0.8333, 0.5, 0.2282], ["C", 0.0, 0.8333, 0.2282], ["C", 0.0, 0.3333, 0.2282], ["H", 0.1667, 0.6667, 0.251], ["H", 0.3333, 0.0, 0.251], ["H", 0.1667, 0.1667, 0.251], ["H", 0.3333, 0.5, 0.251], ["H", 0.5, 0.8333, 0.251], ["H", 0.5, 0.3333, 0.251], ["H", 0.6667, 0.6667, 0.251], ["H", 0.8333, 0.0, 0.251], ["H", 0.6667, 0.1667, 0.251], ["H", 0.8333, 0.5, 0.251], ["H", 0.0, 0.8333, 0.251], ["H", 0.0, 0.3333, 0.251], ["Hf", 0.6837, 0.0258, 0.6486], ["O", 0.1228, 0.5147, 0.6577], ["O", 0.3517, 0.8277, 0.8359], ["O", 0.7974, 0.2693, 0.6594], ["Hf", 0.287, 0.3642, 0.8732], ["O", 0.1454, 0.1585, 0.6608], ["O", 0.2636, 0.4084, 0.7192], ["P", 0.9511, 0.6639, 0.7958], ["Hf", 0.1481, 0.261, 0.7488], ["O", 0.4127, 0.0882, 0.7103], ["O", 0.9844, 0.9832, 0.9621], ["O", 0.0417, 0.913, 0.8561], ["O", 0.1873, 0.3708, 0.6199], ["O", 0.4714, 0.3508, 0.6775], ["O", 0.4885, 0.4383, 0.8678], ["O", 0.7811, 0.5441, 0.8717], ["P", 0.8238, 0.3263, 0.63], ["O", 0.804, 0.8649, 0.7981], ["O", 0.0456, 0.8294, 0.7989], ["O", 0.4974, 0.0319, 0.9663], ["O", 0.8924, 0.4174, 0.8946], ["O", 0.6745, 0.8699, 0.6209], ["O", 0.336, 0.1607, 0.6181], ["O", 0.8551, 0.6982, 0.619], ["O", 0.8543, 0.7984, 0.7015], ["O", 0.4784, 0.1524, 0.9226], ["P", 0.7132, 0.7501, 0.7148], ["O", 0.9708, 0.4753, 0.9662], ["P", 0.0683, 0.9924, 0.8842], ["O", 0.0197, 0.0998, 0.7795], ["O", 0.9983, 0.2177, 0.9207], ["O", 0.6684, 0.2918, 0.708], ["O", 0.3194, 0.6909, 0.9665], ["P", 0.9856, 0.7466, 0.641], ["P", 0.9252, 0.3092, 0.7557], ["O", 0.6628, 0.9116, 0.9056], ["Hf", 0.4548, 0.4817, 0.705], ["O", 0.9536, 0.6635, 0.9108], ["P", 0.3485, 0.4332, 0.9442], ["O", 0.5029, 0.5001, 0.81], ["O", 0.9591, 0.6354, 0.6615], ["Hf", 0.5373, 0.0073, 0.9038], ["O", 0.0096, 0.8902, 0.656], ["Hf", 0.7251, 0.4503, 0.7436], ["O", 0.1388, 0.9523, 0.9083], ["O", 0.7282, 0.1565, 0.9214], ["O", 0.0481, 0.6299, 0.8635], ["Hf", 0.3531, 0.3123, 0.6453], ["O", 0.3726, 0.8079, 0.9187], ["O", 0.6314, 0.305, 0.9655], ["Hf", 0.5764, 0.1238, 0.7814], ["Hf", 0.7846, 0.9907, 0.7699], ["Hf", 0.9941, 0.9798, 0.8137], ["O", 0.8884, 0.4068, 0.7391], ["Hf", 0.6511, 0.5601, 0.8417], ["O", 0.8726, 0.0306, 0.6614], ["P", 0.493, 0.1673, 0.954], ["O", 0.8415, 0.6784, 0.9647], ["O", 0.1251, 0.8069, 0.6205], ["O", 0.8543, 0.1777, 0.9668], ["O", 0.2129, 0.1214, 0.7309], ["O", 0.4701, 0.3247, 0.7343], ["Hf", 0.1922, 0.6186, 0.8355], ["O", 0.6914, 0.3328, 0.6174], ["P", 0.2973, 0.6633, 0.9337], ["P", 0.4526, 0.9831, 0.8458], ["O", 0.6691, 0.7422, 0.8519], ["P", 0.921, 0.5664, 0.8842], ["O", 0.1522, 0.1536, 0.8793], ["O", 0.5963, 0.9941, 0.8593], ["O", 0.8127, 0.2134, 0.7788], ["O", 0.3297, 0.3366, 0.9201], ["O", 0.5899, 0.0399, 0.6849], ["P", 0.3383, 0.4279, 0.8069], ["O", 0.2587, 0.3116, 0.8302], ["O", 0.6838, 0.8716, 0.9638], ["O", 0.6511, 0.3368, 0.7767], ["O", 0.4784, 0.4764, 0.965], ["O", 0.9574, 0.4596, 0.6172], ["O", 0.2278, 0.5078, 0.8655], ["O", 0.0486, 0.5998, 0.8041], ["O", 0.3579, 0.1675, 0.9667], ["O", 0.7097, 0.8527, 0.7374], ["O", 0.5339, 0.0181, 0.6206], ["P", 0.3672, 0.1583, 0.7357], ["O", 0.9281, 0.1885, 0.7364], ["Hf", 0.0107, 0.8164, 0.9399], ["O", 0.6082, 0.9605, 0.7887], ["O", 0.3483, 0.4964, 0.6606], ["P", 0.0066, 0.0329, 0.6503], ["O", 0.4909, 0.4691, 0.6179], ["O", 0.1621, 0.8358, 0.9659], ["O", 0.001, 0.034, 0.617], ["O", 0.8216, 0.6042, 0.8162], ["O", 0.9114, 0.9458, 0.898], ["Hf", 0.7539, 0.9326, 0.8653], ["P", 0.2399, 0.5149, 0.6422], ["O", 0.2912, 0.5427, 0.8089], ["O", 0.3991, 0.0187, 0.8732], ["O", 0.3253, 0.6452, 0.6203], ["Hf", 0.8272, 0.0287, 0.9342], ["O", 0.9087, 0.0644, 0.8414], ["O", 0.889, 0.6239, 0.7654], ["O", 0.3028, 0.3519, 0.7782], ["O", 0.3864, 0.0938, 0.7632], ["O", 0.1483, 0.5576, 0.9245], ["O", 0.3905, 0.5841, 0.9297], ["O", 0.5778, 0.7008, 0.6949], ["O", 0.49, 0.0934, 0.8224], ["Hf", 0.9321, 0.349, 0.931], ["O", 0.829, 0.1887, 0.6155], ["P", 0.5817, 0.1294, 0.71], ["O", 0.0774, 0.3915, 0.7677], ["O", 0.6501, 0.5914, 0.7301], ["O", 0.21, 0.3731, 0.9639], ["O", 0.6063, 0.0736, 0.738]]}, "structure_after_r2scan": {"lattice_angstrom": [[9.228, 5.328, 0.0], [-9.228, 5.328, 0.0], [0.0, 0.0, 46.894]], "sites_fractional": [["Si", 0.9926, 0.4949, 0.5825], ["Si", 0.1604, 0.8308, 0.5855], ["Si", 0.0014, 0.0064, 0.5827], ["Si", 0.171, 0.3393, 0.5838], ["Si", 0.3315, 0.6618, 0.5853], ["Si", 0.3342, 0.1643, 0.5842], ["Si", 0.5008, 0.4958, 0.5848], ["Si", 0.6653, 0.8359, 0.5866], ["Si", 0.5029, 0.0006, 0.5863], ["Si", 0.666, 0.333, 0.5819], ["Si", 0.8354, 0.6731, 0.5843], ["Si", 0.8325, 0.1674, 0.5801], ["C", 0.1633, 0.664, 0.5726], ["C", 0.3318, 0.995, 0.5725], ["C", 0.1691, 0.171, 0.5708], ["C", 0.3362, 0.5015, 0.5705], ["C", 0.497, 0.8311, 0.5724], ["C", 0.5001, 0.3306, 0.57], ["C", 0.6666, 0.6686, 0.5726], ["C", 0.8317, 0.9997, 0.5704], ["C", 0.6649, 0.1661, 0.5694], ["C", 0.8319, 0.5039, 0.5703], ["C", 0.0007, 0.8378, 0.5706], ["C", 0.0019, 0.3342, 0.5698], ["Si", 0.1663, 0.6664, 0.5312], ["Si", 0.3331, 0.9985, 0.5315], ["Si", 0.1675, 0.168, 0.5307], ["Si", 0.3343, 0.5005, 0.5307], ["Si", 0.4992, 0.8325, 0.5316], ["Si", 0.5, 0.3327, 0.5304], ["Si", 0.6664, 0.6672, 0.5315], ["Si", 0.8324, 0.9992, 0.5303], ["Si", 0.6651, 0.1658, 0.53], ["Si", 0.8328, 0.5011, 0.5303], ["Si", 0.0003, 0.8343, 0.5306], ["Si", 0.0011, 0.3337, 0.5299], ["C", 0.1667, 0.5, 0.5174], ["C", 0.3333, 0.8333, 0.5174], ["C", 0.1667, 1.0, 0.5174], ["C", 0.3333, 0.3333, 0.5174], ["C", 0.5, 0.6667, 0.5174], ["C", 0.5, 0.1667, 0.5174], ["C", 0.6667, 0.5, 0.5174], ["C", 0.8333, 0.8333, 0.5174], ["C", 0.6667, 1.0, 0.5174], ["C", 0.8333, 0.3333, 0.5174], ["C", 0.0, 0.6667, 0.5174], ["C", 0.0, 0.1667, 0.5174], ["Si", 0.1667, 0.5, 0.477], ["Si", 0.3333, 0.8333, 0.477], ["Si", 0.1667, 1.0, 0.477], ["Si", 0.3333, 0.3333, 0.477], ["Si", 0.5, 0.6667, 0.477], ["Si", 0.5, 0.1667, 0.477], ["Si", 0.6667, 0.5, 0.477], ["Si", 0.8333, 0.8333, 0.477], ["Si", 0.6667, 1.0, 0.477], ["Si", 0.8333, 0.3333, 0.477], ["Si", 0.0, 0.6667, 0.477], ["Si", 0.0, 0.1667, 0.477], ["C", 0.1667, 0.6667, 0.4636], ["C", 0.3333, 0.0, 0.4636], ["C", 0.1667, 0.1667, 0.4636], ["C", 0.3333, 0.5, 0.4636], ["C", 0.5, 0.8333, 0.4636], ["C", 0.5, 0.3333, 0.4636], ["C", 0.6667, 0.6667, 0.4636], ["C", 0.8333, 0.0, 0.4636], ["C", 0.6667, 0.1667, 0.4636], ["C", 0.8333, 0.5, 0.4636], ["C", 0.0, 0.8333, 0.4636], ["C", 0.0, 0.3333, 0.4636], ["Si", 0.1667, 0.6667, 0.4233], ["Si", 0.3333, 0.0, 0.4233], ["Si", 0.1667, 0.1667, 0.4233], ["Si", 0.3333, 0.5, 0.4233], ["Si", 0.5, 0.8333, 0.4233], ["Si", 0.5, 0.3333, 0.4233], ["Si", 0.6667, 0.6667, 0.4233], ["Si", 0.8333, 0.0, 0.4233], ["Si", 0.6667, 0.1667, 0.4233], ["Si", 0.8333, 0.5, 0.4233], ["Si", 0.0, 0.8333, 0.4233], ["Si", 0.0, 0.3333, 0.4233], ["C", 1.0, 0.5, 0.41], ["C", 0.1667, 0.8333, 0.41], ["C", 0.0, 0.0, 0.41], ["C", 0.1667, 0.3333, 0.41], ["C", 0.3333, 0.6667, 0.41], ["C", 0.3333, 0.1667, 0.41], ["C", 0.5, 0.5, 0.41], ["C", 0.6667, 0.8333, 0.41], ["C", 0.5, 1.0, 0.41], ["C", 0.6667, 0.3333, 0.41], ["C", 0.8333, 0.6667, 0.41], ["C", 0.8333, 0.1667, 0.41], ["Si", 1.0, 0.5, 0.3696], ["Si", 0.1667, 0.8333, 0.3696], ["Si", 0.0, 0.0, 0.3696], ["Si", 0.1667, 0.3333, 0.3696], ["Si", 0.3333, 0.6667, 0.3696], ["Si", 0.3333, 0.1667, 0.3696], ["Si", 0.5, 0.5, 0.3696], ["Si", 0.6667, 0.8333, 0.3696], ["Si", 0.5, 1.0, 0.3696], ["Si", 0.6667, 0.3333, 0.3696], ["Si", 0.8333, 0.6667, 0.3696], ["Si", 0.8333, 0.1667, 0.3696], ["C", 0.1667, 0.6667, 0.3562], ["C", 0.3333, 0.0, 0.3562], ["C", 0.1667, 0.1667, 0.3562], ["C", 0.3333, 0.5, 0.3562], ["C", 0.5, 0.8333, 0.3562], ["C", 0.5, 0.3333, 0.3562], ["C", 0.6667, 0.6667, 0.3562], ["C", 0.8333, 0.0, 0.3562], ["C", 0.6667, 0.1667, 0.3562], ["C", 0.8333, 0.5, 0.3562], ["C", 0.0, 0.8333, 0.3562], ["C", 0.0, 0.3333, 0.3562], ["H", 0.1667, 0.6667, 0.3334], ["H", 0.3333, 0.0, 0.3334], ["H", 0.1667, 0.1667, 0.3334], ["H", 0.3333, 0.5, 0.3334], ["H", 0.5, 0.8333, 0.3334], ["H", 0.5, 0.3333, 0.3334], ["H", 0.6667, 0.6667, 0.3334], ["H", 0.8333, 0.0, 0.3334], ["H", 0.6667, 0.1667, 0.3334], ["H", 0.8333, 0.5, 0.3334], ["H", 0.0, 0.8333, 0.3334], ["H", 0.0, 0.3333, 0.3334], ["Si", 0.9946, 0.4956, 0.9994], ["Si", 0.1645, 0.8325, 0.0009], ["Si", 0.9955, 0.9965, 0.9984], ["Si", 0.174, 0.3393, 0.9996], ["Si", 0.3292, 0.67, 0.0009], ["Si", 0.3346, 0.1651, 0.0021], ["Si", 0.5004, 0.5003, 0.0011], ["Si", 0.6698, 0.8402, 0.9982], ["Si", 0.5006, 0.0022, 0.0019], ["Si", 0.6647, 0.3314, 0.0012], ["Si", 0.8335, 0.6681, 0.9988], ["Si", 0.8386, 0.1684, 0.001], ["C", 0.162, 0.6646, 0.0137], ["C", 0.3327, 0.9989, 0.0146], ["C", 0.1666, 0.167, 0.0114], ["C", 0.3359, 0.5048, 0.0134], ["C", 0.4994, 0.8345, 0.0127], ["C", 0.4997, 0.3339, 0.0144], ["C", 0.6662, 0.6687, 0.012], ["C", 0.835, 0.001, 0.014], ["C", 0.6692, 0.1678, 0.014], ["C", 0.8298, 0.4992, 0.0129], ["C", 0.9991, 0.8342, 0.0137], ["C", 0.006, 0.3356, 0.0135], ["Si", 0.1651, 0.6658, 0.0537], ["Si", 0.3328, 0.9993, 0.0543], ["Si", 0.1657, 0.1662, 0.0531], ["Si", 0.3335, 0.5011, 0.0538], ["Si", 0.5002, 0.8336, 0.0535], ["Si", 0.5004, 0.3338, 0.0543], ["Si", 0.6669, 0.6674, 0.053], ["Si", 0.8338, 0.9997, 0.0536], ["Si", 0.6675, 0.1669, 0.054], ["Si", 0.8325, 0.4999, 0.0534], ["Si", 0.9993, 0.8334, 0.0535], ["Si", 0.0018, 0.3339, 0.0536], ["C", 0.1667, 0.5, 0.067], ["C", 0.3333, 0.8333, 0.067], ["C", 0.1667, 1.0, 0.067], ["C", 0.3333, 0.3333, 0.067], ["C", 0.5, 0.6667, 0.067], ["C", 0.5, 0.1667, 0.067], ["C", 0.6667, 0.5, 0.067], ["C", 0.8333, 0.8333, 0.067], ["C", 0.6667, 1.0, 0.067], ["C", 0.8333, 0.3333, 0.067], ["C", 0.0, 0.6667, 0.067], ["C", 0.0, 0.1667, 0.067], ["Si", 0.1667, 0.5, 0.1074], ["Si", 0.3333, 0.8333, 0.1074], ["Si", 0.1667, 1.0, 0.1074], ["Si", 0.3333, 0.3333, 0.1074], ["Si", 0.5, 0.6667, 0.1074], ["Si", 0.5, 0.1667, 0.1074], ["Si", 0.6667, 0.5, 0.1074], ["Si", 0.8333, 0.8333, 0.1074], ["Si", 0.6667, 1.0, 0.1074], ["Si", 0.8333, 0.3333, 0.1074], ["Si", 0.0, 0.6667, 0.1074], ["Si", 0.0, 0.1667, 0.1074], ["C", 0.1667, 0.6667, 0.1208], ["C", 0.3333, 0.0, 0.1208], ["C", 0.1667, 0.1667, 0.1208], ["C", 0.3333, 0.5, 0.1208], ["C", 0.5, 0.8333, 0.1208], ["C", 0.5, 0.3333, 0.1208], ["C", 0.6667, 0.6667, 0.1208], ["C", 0.8333, 0.0, 0.1208], ["C", 0.6667, 0.1667, 0.1208], ["C", 0.8333, 0.5, 0.1208], ["C", 0.0, 0.8333, 0.1208], ["C", 0.0, 0.3333, 0.1208], ["Si", 0.1667, 0.6667, 0.1611], ["Si", 0.3333, 0.0, 0.1611], ["Si", 0.1667, 0.1667, 0.1611], ["Si", 0.3333, 0.5, 0.1611], ["Si", 0.5, 0.8333, 0.1611], ["Si", 0.5, 0.3333, 0.1611], ["Si", 0.6667, 0.6667, 0.1611], ["Si", 0.8333, 0.0, 0.1611], ["Si", 0.6667, 0.1667, 0.1611], ["Si", 0.8333, 0.5, 0.1611], ["Si", 0.0, 0.8333, 0.1611], ["Si", 0.0, 0.3333, 0.1611], ["C", 1.0, 0.5, 0.1744], ["C", 0.1667, 0.8333, 0.1744], ["C", 0.0, 0.0, 0.1744], ["C", 0.1667, 0.3333, 0.1744], ["C", 0.3333, 0.6667, 0.1744], ["C", 0.3333, 0.1667, 0.1744], ["C", 0.5, 0.5, 0.1744], ["C", 0.6667, 0.8333, 0.1744], ["C", 0.5, 1.0, 0.1744], ["C", 0.6667, 0.3333, 0.1744], ["C", 0.8333, 0.6667, 0.1744], ["C", 0.8333, 0.1667, 0.1744], ["Si", 1.0, 0.5, 0.2148], ["Si", 0.1667, 0.8333, 0.2148], ["Si", 0.0, 0.0, 0.2148], ["Si", 0.1667, 0.3333, 0.2148], ["Si", 0.3333, 0.6667, 0.2148], ["Si", 0.3333, 0.1667, 0.2148], ["Si", 0.5, 0.5, 0.2148], ["Si", 0.6667, 0.8333, 0.2148], ["Si", 0.5, 1.0, 0.2148], ["Si", 0.6667, 0.3333, 0.2148], ["Si", 0.8333, 0.6667, 0.2148], ["Si", 0.8333, 0.1667, 0.2148], ["C", 0.1667, 0.6667, 0.2282], ["C", 0.3333, 0.0, 0.2282], ["C", 0.1667, 0.1667, 0.2282], ["C", 0.3333, 0.5, 0.2282], ["C", 0.5, 0.8333, 0.2282], ["C", 0.5, 0.3333, 0.2282], ["C", 0.6667, 0.6667, 0.2282], ["C", 0.8333, 0.0, 0.2282], ["C", 0.6667, 0.1667, 0.2282], ["C", 0.8333, 0.5, 0.2282], ["C", 0.0, 0.8333, 0.2282], ["C", 0.0, 0.3333, 0.2282], ["H", 0.1667, 0.6667, 0.251], ["H", 0.3333, 0.0, 0.251], ["H", 0.1667, 0.1667, 0.251], ["H", 0.3333, 0.5, 0.251], ["H", 0.5, 0.8333, 0.251], ["H", 0.5, 0.3333, 0.251], ["H", 0.6667, 0.6667, 0.251], ["H", 0.8333, 0.0, 0.251], ["H", 0.6667, 0.1667, 0.251], ["H", 0.8333, 0.5, 0.251], ["H", 0.0, 0.8333, 0.251], ["H", 0.0, 0.3333, 0.251], ["Hf", 0.6854, 0.0184, 0.6473], ["O", 0.1134, 0.4969, 0.6578], ["O", 0.3581, 0.7977, 0.8386], ["O", 0.7916, 0.2659, 0.6597], ["Hf", 0.3167, 0.3443, 0.8735], ["O", 0.149, 0.1555, 0.6608], ["O", 0.2421, 0.3299, 0.7208], ["P", 0.95, 0.5961, 0.7994], ["Hf", 0.1459, 0.1939, 0.7527], ["O", 0.4088, 0.0316, 0.7118], ["O", 0.9836, 0.9823, 0.9632], ["O", 0.0737, 0.9039, 0.8612], ["O", 0.1831, 0.3622, 0.6194], ["O", 0.4687, 0.3287, 0.6785], ["O", 0.5172, 0.4015, 0.866], ["O", 0.8239, 0.5965, 0.8714], ["P", 0.8205, 0.3231, 0.6304], ["O", 0.8027, 0.795, 0.8048], ["O", 0.0412, 0.7602, 0.8056], ["O", 0.4967, 0.0269, 0.9664], ["O", 0.8773, 0.419, 0.8961], ["O", 0.6746, 0.8625, 0.6207], ["O", 0.3355, 0.1616, 0.6181], ["O", 0.8567, 0.6954, 0.6193], ["O", 0.8204, 0.753, 0.6986], ["O", 0.48, 0.1446, 0.9224], ["P", 0.6981, 0.6914, 0.7184], ["O", 0.9707, 0.4715, 0.9659], ["P", 0.0811, 0.99, 0.8875], ["O", 0.023, 0.0347, 0.7848], ["O", 0.9978, 0.212, 0.9213], ["O", 0.6625, 0.2432, 0.7101], ["O", 0.3141, 0.6788, 0.9662], ["P", 0.9882, 0.7458, 0.6411], ["P", 0.9225, 0.2399, 0.759], ["O", 0.6659, 0.9001, 0.908], ["Hf", 0.4439, 0.4188, 0.7124], ["O", 0.9919, 0.6748, 0.9115], ["P", 0.3548, 0.4276, 0.9445], ["O", 0.514, 0.4813, 0.8091], ["O", 0.9688, 0.6354, 0.6611], ["Hf", 0.5409, 0.9963, 0.9048], ["O", 0.0082, 0.8864, 0.6569], ["Hf", 0.7397, 0.3979, 0.7453], ["O", 0.1599, 0.9714, 0.9129], ["O", 0.7288, 0.1495, 0.9214], ["O", 0.0682, 0.6089, 0.8653], ["Hf", 0.3582, 0.3135, 0.6459], ["O", 0.3712, 0.7961, 0.9187], ["O", 0.6311, 0.2998, 0.9653], ["Hf", 0.5764, 0.0637, 0.7819], ["Hf", 0.7841, 0.9234, 0.7762], ["Hf", 0.9988, 0.919, 0.8189], ["O", 0.8888, 0.3354, 0.7409], ["Hf", 0.6632, 0.5475, 0.8408], ["O", 0.8762, 0.0302, 0.6612], ["P", 0.493, 0.162, 0.9537], ["O", 0.8438, 0.6769, 0.9646], ["O", 0.127, 0.8108, 0.6205], ["O", 0.8535, 0.1754, 0.967], ["O", 0.2009, 0.0471, 0.7344], ["O", 0.4542, 0.258, 0.7372], ["Hf", 0.2068, 0.5868, 0.8376], ["O", 0.6885, 0.3288, 0.6175], ["P", 0.2964, 0.6513, 0.9335], ["P", 0.4563, 0.9558, 0.847], ["O", 0.6376, 0.7042, 0.856], ["P", 0.9406, 0.5751, 0.8849], ["O", 0.1456, 0.1484, 0.8805], ["O", 0.6011, 0.9731, 0.861], ["O", 0.8094, 0.1491, 0.7823], ["O", 0.3466, 0.3329, 0.9207], ["O", 0.5919, 0.0022, 0.6848], ["P", 0.3487, 0.3994, 0.807], ["O", 0.2779, 0.2875, 0.8313], ["O", 0.6825, 0.8681, 0.9646], ["O", 0.6523, 0.2766, 0.7765], ["O", 0.4835, 0.475, 0.9655], ["O", 0.9532, 0.4561, 0.6174], ["O", 0.2599, 0.4893, 0.8671], ["O", 0.0463, 0.5321, 0.8079], ["O", 0.3595, 0.1642, 0.9666], ["O", 0.7147, 0.7863, 0.7445], ["O", 0.5334, 0.0141, 0.6204], ["P", 0.358, 0.0913, 0.738], ["O", 0.9252, 0.1159, 0.741], ["Hf", 0.0137, 0.8172, 0.9403], ["O", 0.6041, 0.8986, 0.7919], ["O", 0.3431, 0.4885, 0.6603], ["P", 0.0097, 0.031, 0.6503], ["O", 0.4954, 0.4697, 0.6182], ["O", 0.1641, 0.8362, 0.9663], ["O", 0.0026, 0.0289, 0.6171], ["O", 0.8114, 0.5254, 0.8173], ["O", 0.9187, 0.9263, 0.9007], ["Hf", 0.7459, 0.8964, 0.8681], ["P", 0.2335, 0.5038, 0.6422], ["O", 0.2949, 0.5086, 0.8088], ["O", 0.403, 0.0001, 0.8732], ["O", 0.3165, 0.6372, 0.6205], ["Hf", 0.8316, 0.0241, 0.9355], ["O", 0.9045, 0.0079, 0.8431], ["O", 0.9032, 0.5675, 0.768], ["O", 0.311, 0.3151, 0.779], ["O", 0.3821, 0.0271, 0.7649], ["O", 0.1491, 0.5416, 0.9241], ["O", 0.3938, 0.5768, 0.9298], ["O", 0.5442, 0.6375, 0.7057], ["O", 0.4919, 0.0572, 0.8222], ["Hf", 0.9296, 0.343, 0.9308], ["O", 0.8291, 0.1869, 0.6158], ["P", 0.5794, 0.0805, 0.7114], ["O", 0.0728, 0.3234, 0.7715], ["O", 0.6618, 0.534, 0.7315], ["O", 0.215, 0.3652, 0.9636], ["O", 0.6077, 0.0212, 0.7385]]}, "definitions": "The barrier for holes is the channel's valence edge less the insulator's, and that for electrons is the insulator's conduction edge less the channel's. By our own rule, the glass's valence edge passes over one filled level for every 20 anions, which in oxides usually puts it 0.2 to 0.7 eV under the highest, and with nitrogen can put it further. Its conduction edge passes over up to as many empty levels that are spread over fewer than ten atoms.", "run_times": ["r²SCAN and HSE06 on the channel's crystal (8 atoms): 8 s on 16 vCPUs (Intel Xeon).", "melt, quench and vibrations of the glass with PET-MAD, 6 runs (104 atoms): 1,494 to 1,848 s each on 4 vCPUs (AMD EPYC).", "r²SCAN relaxation of the glass in the DFT code, 6 runs (104 atoms): 165 to 645 s each on 16 vCPUs (AMD EPYC, Intel Xeon).", "levels of the glass in the DFT code, once with HSE06 and twice with dielectric-dependent PBE0, 6 runs (104 atoms): 415 to 674 s each on 16 vCPUs (AMD EPYC, Intel Xeon).", "melt and quench of the insulator on the channel with PET-MAD, 10 runs (284 atoms): 858 to 2,863 s each on 16 vCPUs (AMD EPYC, Intel Xeon).", "r²SCAN relaxation of the stack in the DFT code, 10 runs (380 atoms): 265 to 734 s each on 16 vCPUs (AMD EPYC, Intel Xeon)."]}